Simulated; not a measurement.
{"formula": "CaV2O4", "space_group": "P2_1/c", "property": "a calculation that gave no result", "of": {"calculation": "a core-hole calculation", "settings": {"element": "V", "functional": "hse06"}}, "method": {"name": "a core-hole calculation in HSE06, for the crystal as relaxed in r²SCAN+U (U = 1 eV on V)", "program": "dft"}, "notes": ["The remaining notes are on the crystal's structure and ground state.", "In our tests on oxides, the gap in r²SCAN with a U missed measured ones by 0.5 eV on average, and was about as often too wide as too narrow.", "r²SCAN+U can choose the wrong magnetic order, or give one to a crystal that really has none.", "With a U, an order of the d orbitals can distort a crystal far more than it really does."], "structure": {"cell": {"a": 3.022, "b": 10.664, "c": 9.205, "beta": 90.95}, "sites": [["Ca", "4e", 0.2388, 0.154, 0.2455], ["V", "4e", 0.2512, 0.1124, 0.5673], ["V", "4e", 0.2543, 0.6042, 0.5803], ["O", "4e", 0.223, 0.2185, 0.9788], ["O", "4e", 0.2495, 0.5722, 0.0807], ["O", "4e", 0.2604, 0.5254, 0.3821], ["O", "4e", 0.2699, 0.6632, 0.7897]], "relaxed_in": "r²SCAN+U (U = 1 eV on V)", "starting_structure": "a measured one from the Crystallography Open Database"}, "ground_state": {"method": "r²SCAN+U", "program": "dft", "energy_above_hull_meV_per_atom": 0, "magnetic_order": "antiferromagnetic"}, "notes_on_the_results": {"notes": ["The supercell needed more memory than a run is given here.", "The remaining notes are on the crystal's structure and ground state.", "The crystal's relaxation began in space group Pnma with 28 atoms in the primitive cell, and didn't keep that symmetry."]}, "run_times": {"this_calculation": ["HSE06 single point (56 atoms, 12 k-points, spin-polarised): 47 min on 16 vCPUs (AMD EPYC).", "PBEsol+U DFPT permittivity and Born charges with their ground state (56 atoms, 45 k-points, 96-point k-mesh for the field's response in a reduced basis, spin-polarised): 15 min on 32 vCPUs (AMD EPYC).", "pydefect, image-charge correction: 1 s on 4 vCPUs (AMD EPYC).", "HSE06 ΔSCF core-level binding energy from a ground state and a core-hole run, out of memory (112 atoms, 6 k-points, spin-polarised): 20 s on 32 vCPUs (AMD EPYC).", "Together these used 21 vCPU-hours."]}}